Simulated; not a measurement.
{"formula": "Sr4F9", "space_group": "I4/mmm", "property": "electric field gradients and quadrupole couplings", "method": {"name": "r²SCAN", "program": "dft", "known_error": "In our tests on 74 crystals, none a known magnet or with a U, 83 quadrupole couplings lay typically 10% from the measured ones, but small ones can be far off, and in four salts with nearly degenerate d orbitals Fe's Mössbauer splittings were mostly 1.6 to 3 times too large."}, "notes": ["The gradients are for atoms at rest. Vzz is the tensor's principal value of largest size. A coupling is the size of eQVzz/h, for the isotope's tabulated quadrupole moment Q (Stone, IAEA, INDC(NDS)-0833, 2021). A site's number counts its element's sites in the structure's order.", "The remaining notes are on the crystal's structure and ground state.", "Where the moments lie on non-metals, the gap in r²SCAN can be far narrower than a hybrid functional's.", "r²SCAN can choose the wrong magnetic order, or give one to a crystal that really has none."], "caution": "The crystal's structure or ground state is in some doubt; see the notes after the results.", "values": {"sites": {"Sr1": {"Vzz_1e21_V_per_m2": -1.16, "asymmetry": 0.42, "Vzz_axis": "at right angles to c", "isotope": "87Sr", "quadrupole_coupling_size_MHz": 8.58, "highest_NQR_line_MHz": 1.41}, "Sr2": {"Vzz_1e21_V_per_m2": 1.71, "asymmetry": 0.39, "Vzz_axis": "at right angles to c", "isotope": "87Sr", "quadrupole_coupling_size_MHz": 12.6, "highest_NQR_line_MHz": 2.08}, "F1": {"Vzz_1e21_V_per_m2": 32.6, "asymmetry": 0.01}, "F2": {"Vzz_1e21_V_per_m2": 4.19, "asymmetry": 0.08}}}, "structure": {"cell": {"a": 5.844, "c": 11.56}, "sites": [["Sr", "4c", 0, 0.5, 0], ["Sr", "4e", 0, 0, 0.2415], ["F", "2a", 0, 0, 0], ["F", "16m", 0.2417, 0.2417, 0.3731]], "relaxed_in": "r²SCAN", "starting_structure": "a calculated one, made by putting other elements into a structure from the Materials Project or the Crystallography Open Database and relaxing it with the learned potential PET-OMat"}, "ground_state": {"method": "r²SCAN", "program": "dft", "energy_above_hull_meV_per_atom": 40, "magnetic_order": "ferromagnetic", "kind_of_order_is_decided_in_this_method": false}, "notes_on_the_results": {"notes": ["The gradients are those of the magnetic state, whose order, uneven filling of the orbitals or slight distortion can give a site a gradient or an asymmetry that the structure's symmetry forbids. Where it makes a site's atoms differ, the largest is given. Vzz runs from −1.23 to +4.19 at F2. An NQR line leaves out the hyperfine field of that order, which would split it.", "The remaining notes are on the crystal's structure and ground state.", "A distortion to a lower symmetry strains the crystal by up to 1.7% and shifts atoms by up to 0.06 Å, which is averaged out in the structure that is given."]}, "run_times": {"this_property": ["r²SCAN single point with electric field gradients (26 atoms, 128 k-points, spin-polarised): 33 s on 16 vCPUs (AMD EPYC)."]}}